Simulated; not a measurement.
{"material": "amorphous Nb₂O₅ on monolayer WSe₂", "family": "amorphous insulators on monolayer channels", "design": {"channel": "WSe2", "host": "Nb", "guest": null, "share": 0.5, "nitrogen": 0}, "what": "one periodic stack of amorphous Nb₂O₅ and monolayer WSe₂, with two interfaces", "formula": "Nb34W12H8O89Se24", "method": "A stack is periodic, with one perfect trigonal prismatic sheet of 12 formula units between the two faces of a film of the insulator. The film was melted and quenched alone by the learned potential PET-MAD, with every mass set to 25 u, and four hydrogens on each face, which extra anions balance (two H₂O in an oxide). Restraints kept it within 21 Å, the anions apart, and each hydrogen on an anion near its face. That potential, with D3's dispersion, laid the sheet on the film and set the stack's height. Then r²SCAN+rVV10 relaxed its atoms for up to about eight steps at Γ, and r²SCAN at one other k-point lined up the sheet and the film's middle by the potentials at their atoms. The insulator's edges are medians over 6 cells of the glass alone, which PET-MAD quenched and r²SCAN relaxed. They are from PBE0 with 1/ε∞ of exact exchange, in one snapshot of PET-MAD's zero-point and 300 K vibrations. The sheet is cut from the 2H crystal, as r²SCAN+rVV10 relaxes that. Its edges are the free sheet's in HSE06, each moved as spin–orbit coupling moves r²SCAN's. The code is our DFT code, but for the crystal, the spin–orbit shifts and the glass's ε∞, which are VASP's.", "check_against_measurements": {"summary": "This method failed its check, against 20 barriers for holes by photoemission on MoS₂ and WS₂ of one or more layers. A change of insulator was 1.31 eV off (root mean square), where 0.5 was allowed and predicting no change gives 1.28. The values were 1.0 eV off, and the worst, one each of TiO₂ and ZnO, 2.5 eV. Three changes of channel on silica were 0.95 eV off, against 0.57. Six conduction edges by internal photoemission were from 0.4 eV too low to 1.4 eV too high. These figures are from before hydrogen was tethered to the anions in the melt. The channel's gap, which the barrier for electrons subtracts, is unchecked, as are the density, the permittivity and the bonds.", "properties": {}}, "caveats": ["The barriers rest on the dipoles of the film's faces, which the potential and the assumed amount of hydrogen set, and the standard errors leave that out. The potential feels no long-range field, and nothing keeps a film unpolarised. So a stack's barriers are for the film's middle, between faces whose own can differ by 2 eV. An insulator that is grown on a sheet may meet it quite differently, and its screening of the sheet's gap isn't included.", "A stack has a gap if r²SCAN gives it over 0.3 eV at its one k-point. The others are averaged in, and the mean is unsound if they are the majority.", "By our own rule, a cell is partly crystallised if its cations' strongest Bragg peak is over half a perfect crystal's. Glassy ones have 0.15 to 0.4 of it, and some lie between.", "The hybrid's gaps of these glasses can miss those of real films by about 2 eV either way. Silica's is 9.9 eV against a measured 8.9 (Afanas'ev and Stesmans, 2000).", "The quick quench leaves defects in some films, such as molecules of water, or silicon with under four anions."], "this_stack": {"electron_barrier_ev": -0.609, "hole_barrier_ev": 4.114, "r2scan_gap_at_one_k_point_ev": 0.596}, "mean_of_all_stacks": {"electron_barrier_ev": -0.594, "hole_barrier_ev": 4.099, "percent_with_a_gap": 100.0}, "partly_crystallised": false, "strongest_bragg_peak_of_the_cations": 0.301, "closest_pair_across_without_hydrogen": {"atoms": "Se–O", "angstrom": 2.95}, "hydrogens_on_no_anion": 0, "oxygens_with_two_or_more_hydrogens": 2, "quench_ps": 14.7, "structure_from_learned_potential": {"lattice_angstrom": [[11.424, 0.0, 0.0], [-5.712, 9.894, 0.0], [0.0, 0.0, 24.827]], "sites_fractional": [["W", 0.1745, 0.6542, 0.0649], ["Se", 0.8422, 0.3221, 0.9967], ["Se", 0.8404, 0.3197, 0.1311], ["W", 0.341, 0.9876, 0.0644], ["Se", 0.0081, 0.6543, 0.9985], ["Se", 0.0074, 0.6541, 0.1319], ["W", 0.1748, 0.1541, 0.0647], ["Se", 0.8403, 0.8188, 0.9982], ["Se", 0.8412, 0.8209, 0.131], ["W", 0.34, 0.4867, 0.0651], ["Se", 0.0089, 0.1549, 0.9973], ["Se", 0.007, 0.1537, 0.131], ["W", 0.5074, 0.8206, 0.0637], ["Se", 0.1746, 0.4879, 0.9976], ["Se", 0.1732, 0.4869, 0.1318], ["W", 0.5076, 0.3207, 0.0648], ["Se", 0.174, 0.9872, 0.9976], ["Se", 0.1749, 0.9877, 0.1318], ["W", 0.6734, 0.6528, 0.0647], ["Se", 0.3414, 0.321, 0.9982], ["Se", 0.3408, 0.3204, 0.132], ["W", 0.8417, 0.9874, 0.0635], ["Se", 0.5059, 0.6519, 0.9979], ["Se", 0.5075, 0.655, 0.1315], ["W", 0.6752, 0.1545, 0.0632], ["Se", 0.34, 0.8204, 0.9972], ["Se", 0.3422, 0.8218, 0.1313], ["W", 0.8408, 0.4869, 0.0646], ["Se", 0.5073, 0.1545, 0.9971], ["Se", 0.509, 0.1538, 0.1307], ["W", 0.0082, 0.8209, 0.0649], ["Se", 0.674, 0.4867, 0.9978], ["Se", 0.6742, 0.4871, 0.1318], ["W", 0.0075, 0.321, 0.0642], ["Se", 0.6748, 0.987, 0.9961], ["Se", 0.6756, 0.9875, 0.129], ["Nb", 0.4653, 0.3468, 0.4285], ["O", 0.1738, 0.0892, 0.7004], ["O", 0.1868, 0.0826, 0.8181], ["O", 0.6653, 0.255, 0.7466], ["Nb", 0.332, 0.2762, 0.8315], ["O", 0.9237, 0.9456, 0.8848], ["Nb", 0.5108, 0.6006, 0.8417], ["O", 0.3872, 0.8937, 0.3355], ["O", 0.0944, 0.2536, 0.4005], ["Nb", 0.6655, 0.0268, 0.5988], ["O", 0.8738, 0.6896, 0.3701], ["O", 0.0025, 0.2339, 0.6712], ["O", 0.2583, 0.5297, 0.7019], ["O", 0.2424, 0.1797, 0.4426], ["O", 0.6833, 0.0086, 0.6728], ["O", 0.2456, 0.722, 0.6222], ["O", 0.9745, 0.8171, 0.8035], ["O", 0.8295, 0.5123, 0.7657], ["O", 0.9174, 0.4916, 0.416], ["O", 0.5745, 0.1244, 0.3765], ["Nb", 0.0036, 0.3901, 0.4061], ["Nb", 0.3025, 0.7376, 0.38], ["O", 0.4794, 0.432, 0.8694], ["O", 0.4485, 0.2009, 0.8095], ["O", 0.0145, 0.8236, 0.6977], ["O", 0.6158, 0.0038, 0.2403], ["O", 0.017, 0.9813, 0.3653], ["O", 0.7809, 0.5126, 0.5067], ["O", 0.2258, 0.3391, 0.5271], ["Nb", 0.7494, 0.0081, 0.2774], ["Nb", 0.9674, 0.3492, 0.6246], ["Nb", 0.7778, 0.5236, 0.5847], ["O", 0.3331, 0.569, 0.8536], ["O", 0.0333, 0.5862, 0.8781], ["O", 0.0283, 0.3423, 0.4824], ["O", 0.4227, 0.5426, 0.6012], ["O", 0.3307, 0.6285, 0.333], ["O", 0.8966, 0.184, 0.2722], ["O", 0.7066, 0.9224, 0.448], ["O", 0.8876, 0.9594, 0.6673], ["O", 0.3426, 0.4706, 0.2616], ["O", 0.682, 0.6335, 0.8002], ["O", 0.6288, 0.7147, 0.505], ["Nb", 0.5769, 0.8545, 0.7368], ["O", 0.4843, 0.7606, 0.6704], ["O", 0.2961, 0.9243, 0.5181], ["O", 0.2925, 0.2875, 0.6276], ["O", 0.8389, 0.2151, 0.4107], ["O", 0.9606, 0.9149, 0.5792], ["O", 0.3681, 0.4243, 0.3842], ["Nb", 0.2425, 0.5526, 0.783], ["O", 0.3115, 0.3774, 0.7827], ["O", 0.4998, 0.8633, 0.5682], ["O", 0.8498, 0.6611, 0.8968], ["Nb", 0.1871, 0.5237, 0.5108], ["O", 0.9739, 0.045, 0.4933], ["O", 0.5207, 0.9704, 0.7646], ["O", 0.5855, 0.4161, 0.5901], ["O", 0.6396, 0.7377, 0.882], ["Nb", 0.4297, 0.078, 0.3313], ["Nb", 0.6789, 0.0536, 0.4159], ["O", 0.3669, 0.6358, 0.5133], ["O", 0.2277, 0.9986, 0.3354], ["O", 0.0737, 0.4124, 0.3345], ["O", 0.9218, 0.1891, 0.8685], ["O", 0.4595, 0.4205, 0.4935], ["Nb", 0.8812, 0.7962, 0.647], ["Nb", 0.1214, 0.9506, 0.7574], ["O", 0.0011, 0.8042, 0.2712], ["Nb", 0.293, 0.1267, 0.6443], ["O", 0.6433, 0.4768, 0.4097], ["Nb", 0.1695, 0.7904, 0.5752], ["O", 0.1304, 0.6467, 0.5188], ["Nb", 0.0218, 0.1175, 0.8531], ["O", 0.8074, 0.5762, 0.6603], ["O", 0.1393, 0.7421, 0.3722], ["O", 0.1858, 0.5456, 0.4281], ["O", 0.567, 0.1181, 0.5838], ["O", 0.8383, 0.1845, 0.5896], ["O", 0.1395, 0.4665, 0.5912], ["O", 0.7437, 0.9178, 0.7632], ["O", 0.7663, 0.6942, 0.5789], ["O", 0.1909, 0.2429, 0.3069], ["Nb", 0.4527, 0.0906, 0.5225], ["O", 0.4332, 0.8044, 0.4343], ["Nb", 0.7062, 0.5616, 0.7286], ["O", 0.0569, 0.4255, 0.7859], ["Nb", 0.2579, 0.4316, 0.3305], ["Nb", 0.4921, 0.123, 0.7532], ["O", 0.9905, 0.7049, 0.5905], ["O", 0.6841, 0.9714, 0.3473], ["O", 0.4, 0.2214, 0.3614], ["O", 0.2156, 0.9512, 0.615], ["Nb", 0.334, 0.6201, 0.6404], ["O", 0.373, 0.1823, 0.5612], ["Nb", 0.821, 0.5858, 0.4364], ["O", 0.4893, 0.1276, 0.2615], ["Nb", 0.8353, 0.8513, 0.5244], ["Nb", 0.1053, 0.2131, 0.4765], ["O", 0.8634, 0.4205, 0.5892], ["Nb", 0.8922, 0.0871, 0.7176], ["Nb", 0.8725, 0.374, 0.7613], ["O", 0.8382, 0.3496, 0.8464], ["O", 0.279, 0.9546, 0.7556], ["O", 0.9997, 0.0856, 0.7743], ["O", 0.4924, 0.2137, 0.4645], ["Nb", 0.8283, 0.7649, 0.852], ["O", 0.9372, 0.4185, 0.6887], ["Nb", 0.4131, 0.3875, 0.5703], ["O", 0.2317, 0.6971, 0.7864], ["O", 0.7854, 0.8737, 0.2509], ["O", 0.5469, 0.4257, 0.7193], ["O", 0.5817, 0.0402, 0.4826], ["Nb", 0.0366, 0.8247, 0.3395], ["O", 0.7335, 0.9404, 0.5502], ["O", 0.1926, 0.2498, 0.8836], ["O", 0.479, 0.6856, 0.7739], ["O", 0.4431, 0.1485, 0.6817], ["O", 0.8844, 0.7592, 0.4721], ["O", 0.8331, 0.1893, 0.7559], ["O", 0.7193, 0.7205, 0.6924], ["Nb", 0.1856, 0.139, 0.3654], ["Nb", 0.5489, 0.8172, 0.5007], ["H", 0.8544, 0.8484, 0.2557], ["H", 0.5391, 0.0826, 0.2455], ["H", 0.9652, 0.2643, 0.2903], ["H", 0.3954, 0.5648, 0.2519], ["H", 0.8648, 0.2813, 0.8588], ["H", 0.978, 0.6281, 0.8847], ["H", 0.0939, 0.6366, 0.8488], ["H", 0.9096, 0.4385, 0.8617]]}, "structure_after_r2scan": {"lattice_angstrom": [[11.424, 0.0, 0.0], [-5.712, 9.894, 0.0], [0.0, 0.0, 24.827]], "sites_fractional": [["W", 0.1837, 0.638, 0.0668], ["Se", 0.851, 0.3066, 0.9989], ["Se", 0.8491, 0.3037, 0.1337], ["W", 0.3499, 0.9714, 0.0661], ["Se", 0.0168, 0.6383, 0.0003], ["Se", 0.017, 0.6383, 0.1344], ["W", 0.184, 0.1382, 0.0666], ["Se", 0.8493, 0.8036, 0.0005], ["Se", 0.8507, 0.8054, 0.1338], ["W", 0.3488, 0.4705, 0.0671], ["Se", 0.0174, 0.1388, 0.9993], ["Se", 0.0166, 0.138, 0.1336], ["W", 0.5166, 0.805, 0.0658], ["Se", 0.1836, 0.4717, 0.9991], ["Se", 0.1824, 0.4711, 0.1343], ["W", 0.5173, 0.3053, 0.0668], ["Se", 0.1828, 0.9714, 0.999], ["Se", 0.1845, 0.9721, 0.134], ["W", 0.6829, 0.6372, 0.0672], ["Se", 0.351, 0.3052, 0.9998], ["Se", 0.3501, 0.3041, 0.1344], ["W", 0.8506, 0.9715, 0.0659], ["Se", 0.5154, 0.6361, 0.9999], ["Se", 0.516, 0.6389, 0.1339], ["W", 0.6841, 0.1381, 0.0654], ["Se", 0.3492, 0.8042, 0.9988], ["Se", 0.351, 0.8058, 0.1336], ["W", 0.8495, 0.4715, 0.067], ["Se", 0.5166, 0.1389, 0.9987], ["Se", 0.5178, 0.1374, 0.1328], ["W", 0.0173, 0.8052, 0.0671], ["Se", 0.6833, 0.4716, 0.9995], ["Se", 0.6832, 0.4711, 0.1346], ["W", 0.0168, 0.3055, 0.0664], ["Se", 0.6839, 0.971, 0.9979], ["Se", 0.6849, 0.9714, 0.1319], ["Nb", 0.4601, 0.3506, 0.4288], ["O", 0.1653, 0.094, 0.6996], ["O", 0.1859, 0.0903, 0.8175], ["O", 0.6629, 0.2545, 0.7532], ["Nb", 0.3375, 0.281, 0.8362], ["O", 0.9198, 0.9458, 0.8856], ["Nb", 0.5087, 0.6025, 0.8416], ["O", 0.3805, 0.9012, 0.3346], ["O", 0.0841, 0.2531, 0.4022], ["Nb", 0.661, 0.0297, 0.5983], ["O", 0.867, 0.6948, 0.37], ["O", 0.0093, 0.2371, 0.6688], ["O", 0.2546, 0.5236, 0.6994], ["O", 0.2363, 0.1848, 0.4421], ["O", 0.665, 0.0056, 0.6715], ["O", 0.2396, 0.7218, 0.6213], ["O", 0.9725, 0.8182, 0.8031], ["O", 0.8313, 0.5163, 0.7607], ["O", 0.9172, 0.4936, 0.4121], ["O", 0.5615, 0.1288, 0.3796], ["Nb", 0.0084, 0.3926, 0.4035], ["Nb", 0.2958, 0.7462, 0.3794], ["O", 0.4848, 0.4391, 0.8715], ["O", 0.4443, 0.1953, 0.8138], ["O", 0.0041, 0.8325, 0.6965], ["O", 0.6161, 0.0239, 0.2403], ["O", 0.0092, 0.9893, 0.3634], ["O", 0.796, 0.5252, 0.5059], ["O", 0.2181, 0.3192, 0.5326], ["Nb", 0.7446, 0.013, 0.2747], ["Nb", 0.9675, 0.3492, 0.6251], ["Nb", 0.7786, 0.5259, 0.584], ["O", 0.3327, 0.574, 0.8521], ["O", 0.0373, 0.592, 0.8717], ["O", 0.0341, 0.352, 0.4831], ["O", 0.4192, 0.5453, 0.5983], ["O", 0.3249, 0.6373, 0.3321], ["O", 0.9062, 0.1771, 0.2728], ["O", 0.6914, 0.9269, 0.4457], ["O", 0.8679, 0.9617, 0.6611], ["O", 0.3683, 0.4873, 0.2606], ["O", 0.6808, 0.6336, 0.8], ["O", 0.621, 0.718, 0.5023], ["Nb", 0.573, 0.8544, 0.7352], ["O", 0.4761, 0.7586, 0.6694], ["O", 0.2909, 0.9324, 0.5197], ["O", 0.3052, 0.3017, 0.6338], ["O", 0.8358, 0.2251, 0.4115], ["O", 0.9576, 0.9186, 0.5776], ["O", 0.3668, 0.4347, 0.3829], ["Nb", 0.2427, 0.553, 0.7811], ["O", 0.3193, 0.3819, 0.786], ["O", 0.4929, 0.8697, 0.5672], ["O", 0.8479, 0.6607, 0.8963], ["Nb", 0.1772, 0.5385, 0.51], ["O", 0.9641, 0.0436, 0.4908], ["O", 0.5145, 0.9662, 0.7658], ["O", 0.5866, 0.4212, 0.5851], ["O", 0.639, 0.7425, 0.8799], ["Nb", 0.4215, 0.0847, 0.3308], ["Nb", 0.6741, 0.0646, 0.4137], ["O", 0.3581, 0.6409, 0.5132], ["O", 0.2214, 0.0067, 0.3368], ["O", 0.0808, 0.4192, 0.3336], ["O", 0.9335, 0.199, 0.8623], ["O", 0.4484, 0.4271, 0.4918], ["Nb", 0.8728, 0.8003, 0.6451], ["Nb", 0.1139, 0.9553, 0.7585], ["O", 0.9996, 0.8068, 0.2719], ["Nb", 0.2952, 0.135, 0.6477], ["O", 0.6412, 0.4731, 0.4107], ["Nb", 0.1664, 0.7999, 0.5778], ["O", 0.1221, 0.6609, 0.5166], ["Nb", 0.0267, 0.1174, 0.8557], ["O", 0.8033, 0.5816, 0.6586], ["O", 0.1349, 0.7537, 0.3753], ["O", 0.1801, 0.5548, 0.4274], ["O", 0.5648, 0.1248, 0.5852], ["O", 0.8356, 0.1857, 0.5899], ["O", 0.1358, 0.4704, 0.5885], ["O", 0.7415, 0.9212, 0.7601], ["O", 0.7608, 0.6975, 0.5769], ["O", 0.1888, 0.2543, 0.3067], ["Nb", 0.4517, 0.0937, 0.5235], ["O", 0.422, 0.8104, 0.4347], ["Nb", 0.7032, 0.5673, 0.7281], ["O", 0.0563, 0.4299, 0.7839], ["Nb", 0.2723, 0.4478, 0.3251], ["Nb", 0.4881, 0.1204, 0.7568], ["O", 0.9864, 0.7084, 0.5913], ["O", 0.6823, 0.988, 0.3457], ["O", 0.3926, 0.229, 0.3622], ["O", 0.2133, 0.9569, 0.6176], ["Nb", 0.3284, 0.6185, 0.6387], ["O", 0.37, 0.1863, 0.5651], ["Nb", 0.8217, 0.5863, 0.434], ["O", 0.4859, 0.1394, 0.2628], ["Nb", 0.8301, 0.8516, 0.5229], ["Nb", 0.099, 0.2135, 0.4787], ["O", 0.8574, 0.4183, 0.5899], ["Nb", 0.899, 0.0879, 0.7167], ["Nb", 0.8685, 0.3751, 0.7613], ["O", 0.8461, 0.3593, 0.8456], ["O", 0.2725, 0.9603, 0.7554], ["O", 0.9943, 0.0754, 0.7751], ["O", 0.4844, 0.2202, 0.4671], ["Nb", 0.8253, 0.7655, 0.8534], ["O", 0.9387, 0.42, 0.6879], ["Nb", 0.4076, 0.3861, 0.57], ["O", 0.2355, 0.6994, 0.7806], ["O", 0.758, 0.8619, 0.2521], ["O", 0.5472, 0.428, 0.7181], ["O", 0.5755, 0.0483, 0.4833], ["Nb", 0.0303, 0.832, 0.3397], ["O", 0.7262, 0.9412, 0.5486], ["O", 0.1983, 0.2493, 0.8871], ["O", 0.4796, 0.6845, 0.7715], ["O", 0.4434, 0.152, 0.6856], ["O", 0.8785, 0.7619, 0.4706], ["O", 0.834, 0.1914, 0.7471], ["O", 0.7104, 0.7225, 0.6909], ["Nb", 0.1769, 0.1475, 0.3651], ["Nb", 0.5425, 0.8215, 0.4997], ["H", 0.8312, 0.842, 0.25], ["H", 0.5413, 0.0986, 0.2469], ["H", 0.9603, 0.2704, 0.2835], ["H", 0.414, 0.5727, 0.2418], ["H", 0.8775, 0.2947, 0.8577], ["H", 0.9949, 0.6389, 0.888], ["H", 0.0909, 0.6475, 0.8418], ["H", 0.9191, 0.4519, 0.8594]]}, "definitions": "The barrier for holes is the channel's valence edge less the insulator's, and that for electrons is the insulator's conduction edge less the channel's. By our own rule, the glass's valence edge passes over one filled level for every 20 anions, which in oxides usually puts it 0.2 to 0.7 eV under the highest, and with nitrogen can put it further. Its conduction edge passes over up to as many empty levels that are spread over fewer than ten atoms.", "run_times": ["r²SCAN and HSE06 on the channel in our DFT code, 2 runs (3 to 12 atoms): 24 to 45 s each on 16 vCPUs (AMD EPYC, Intel Xeon).", "melt, quench and vibrations of the glass with PET-MAD, 6 runs (98 atoms): 1,696 to 1,790 s each on 4 vCPUs (Intel Xeon).", "r²SCAN relaxation of the glass in our DFT code, 6 runs (98 atoms): 217 to 749 s each on 16 vCPUs (AMD EPYC, Intel Xeon).", "levels of the glass in our DFT code, once with HSE06 and twice with dielectric-dependent PBE0, 6 runs (98 atoms): 242 to 459 s each on 16 vCPUs (AMD EPYC).", "melt and quench of the film with PET-MAD, 16 runs (131 atoms): 1,383 to 2,954 s each on 4 vCPUs (AMD EPYC, Intel Xeon).", "relaxation of the sheet on the film with PET-MAD and D3, 16 runs (167 atoms): 386 to 960 s each on 4 vCPUs (AMD EPYC, Intel Xeon).", "r²SCAN+rVV10 relaxation of the stack in our DFT code, 16 runs (167 atoms): 91 to 175 s each on 16 vCPUs (AMD EPYC, Intel Xeon)."]}